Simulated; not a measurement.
{"formula": "Ba2Hf3O8", "space_group": "C2/m", "property": "point defect", "of": {"defect": "K on Ba's site"}, "method": {"name": "HSE06 supercell at one k-point, with the atoms held where r²SCAN left them after a search in PBEsol, and corrected for its size", "program": "VASP 6.6.1, with our DFT code for the band gap and the permittivities, and pydefect 0.10.1 for the correction", "known_error": "Only two deep acceptors' levels were checked, which were 0.06 and 0.13 eV deeper than measured; it binds localised holes less deeply than our study in r²SCAN, by up to 2 eV in the widest gaps."}, "notes": ["Charges from +1 to −1 were calculated, in a supercell of 65 atoms whose images lie 10.2 Å apart. There, at one mean-value k-point, away from Γ, VASP relaxed ten defect structures with PBEsol, and then, with r²SCAN, the best at each charge that the defect held. A relaxation stops, often at its first step in the second functional, once it is predicted to gain under 4 meV more in the first or 8 meV in the second, and that gain is counted. One that runs out of steps may have up to 50 meV left. The size correction (after Kumagai and Oba) uses a static permittivity of 11.3 to 19.7 by axis.", "VASP then ran HSE06 on three of the defect's structures and on the perfect cell, with the atoms held. Those are the states that were stable in r²SCAN or might become so, and the hybrid hasn't tested any other charge. The valence-band top is the perfect cell's highest level, moved by r²SCAN's step from its k-point to the true top, and the gap of 5.7 eV is HSE06's by our DFT code. These values leave out spin–orbit coupling, which hardly changes the ground state's gap.", "This K has no valence electron left to give once the defect's charge is −1, so at +1 the further holes are on the host's atoms. Only the nearest neighbours are listed, so longer bonds may be left out.", "The remaining notes are on the crystal's structure and ground state.", "The gap in r²SCAN is typically 20 to 30% too narrow, by our tests."], "caution": "Some of these results are doubtful; see the notes after them.", "values": {"host_band_gap_eV": 5.7, "stable_charges": [1, -1], "transition_levels": [{"charges": "+1/-1", "above_valence_band_eV": 0.9, "below_conduction_band_eV": 4.81}]}, "structure": {"cell": {"a": 12.556, "b": 6.561, "c": 5.521, "beta": 110.33}, "sites": [["Ba", "4i", 0.2811, 0, 0.8343], ["Hf", "2a", 0, 0, 0], ["Hf", "4h", 0, 0.2616, 0.5], ["O", "4i", 0.0907, 0, 0.402], ["O", "4i", 0.3995, 0, 0.5268], ["O", "8j", 0.0947, 0.2153, 0.8855]], "relaxed_in": "r²SCAN", "starting_structure": "a calculated one from the Alexandria database"}, "ground_state": {"method": "r²SCAN", "program": "our DFT code", "energy_above_hull_meV_per_atom": 104, "magnetic_order": "none"}, "notes_on_the_results": {"notes": ["As the Fermi level rises through the gap, the defect's charge goes from +1 to −1. (+1/−1) lies 0.90 eV above the valence-band top and 4.81 eV below the conduction-band bottom. It takes more than one electron at once (negative U), and there the charge 0 lies 0.10 eV higher.", "Counting from the valence-band top, the study from r²SCAN's energies, in the same gap, has (+1/0) unsettled at 0.35 eV; (0/−1) at 1.17 eV. That study's energy at a charge of 0 isn't plain r²SCAN's, whose self-interaction tends to spread a carrier. The trapped hole's energy is taken from its orbital, as calculated in the same structure without that carrier.", "At a charge of −1, it has 6 O at 2.64 to 2.96 Å, where Ba had 6 O at 2.58 to 2.83 Å. At a charge of +1, it has 6 O at 2.62 to 2.96 Å, where Ba had 6 O at 2.58 to 2.83 Å, and one O atom has moved 1.5 Å off its site, and two O have formed a bond of 1.50 Å.", "With self-interaction taken out, the study in r²SCAN traps a hole 1.17 eV from the valence-band top, at a charge of 0. Methods can differ by half an eV or more on such a carrier, even on one structure.", "HSE06 often makes so wide a gap too narrow, by a few tenths of an eV or, in the widest, by over 2 eV, so levels may lie further from one edge or both than is given, and one just inside the true gap may be missed."]}, "run_times": {"this_property": ["Our DFT code, r²SCAN single point (13 atoms, 48 k-points): 9 s on 4 vCPUs (Intel Xeon Platinum 8375C).", "Our DFT code, HSE06 single point with band energies (13 atoms, 30 k-points, bands at 5 k-points): 1.7 min on 16 vCPUs (Intel Xeon).", "Our DFT code, r²SCAN single point with band energies (13 atoms, 100 k-points, bands at 4 k-points): 18 s on 4 vCPUs (Intel Xeon).", "Our DFT code, r²SCAN DFPT Γ-point phonons, permittivity and Born charges with their ground state (13 atoms, 48 k-points, further k-points of its own for the field's response): 4 s on one H100 GPU.", "pydefect, finite-size charge corrections, 20 runs: 2 to 3 s each on 4 vCPUs (Intel Xeon), summing to 41 s.", "Its runs, timed or not, include those on the perfect crystal, and the semilocal search for the defect's structures."]}}